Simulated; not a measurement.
{"formula": "Na3La2US6", "space_group": "C2/m", "property": "altermagnetism and spin splitting", "method": {"name": "r²SCAN", "program": "dft", "known_error": "Its classing of a given order agreed with a second analysis for all 137 antiferromagnets in our tests, so it is as sure as the calculated order and structure."}, "notes": ["The values leave out spin–orbit coupling.", "The remaining notes are on the crystal's structure and ground state.", "A partly filled 5f shell has several states in r²SCAN, and a calculation can end in one that is up to 0.1 eV per atom above the lowest, with another gap and another ranking of the magnetic orders.", "The moments on uranium are the spins alone, without the orbital moment, which opposes the spin and is usually as large or larger. The real moments on uranium, and their order, may be quite different, or they may vanish.", "r²SCAN puts the filled 5f levels of uranium too high and the empty ones too low, so the real gap may be much wider than r²SCAN's.", "With spin–orbit coupling a gap in r²SCAN is usually too narrow, so it needn't be nearer the real one than the gap without.", "r²SCAN can choose the wrong magnetic order, or give one to a crystal that really has none."], "values": {"is_altermagnet": false, "largest_spin_moment_within_a_sphere_μB": 2.54}, "structure": {"cell": {"a": 17.929, "b": 4.183, "c": 8.202, "beta": 101.59}, "sites": [["Na", "2a", 0, 0, 0], ["Na", "4i", 0.3334, 0, 0.6678], ["La", "4i", 0.3342, 0, 0.169], ["U", "2c", 0, 0, 0.5], ["S", "4i", 0.1611, 0, 0.5855], ["S", "4i", 0.1691, 0, 0.0765], ["S", "4i", 0.4985, 0, 0.2642]], "relaxed_in": "r²SCAN", "starting_structure": "a calculated one from the Alexandria database"}, "ground_state": {"method": "r²SCAN", "program": "dft", "energy_above_hull_meV_per_atom": 5, "magnetic_order": "antiferromagnetic"}, "notes_on_the_results": {"notes": ["In the calculated order, spins are opposed in all of the U–U pairs at 4.18 Å. The real crystal's pattern can be another.", "It isn't an altermagnet, since a translation takes one spin's atoms to the other's, which makes the two spins' bands the same at every k-point. None of the orders that were searched is one."]}}